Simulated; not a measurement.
{"formula": "Ge3N4", "space_group": "P6_3/m", "property": "relaxed structure and ground state", "method": {"name": "vdW-DF2", "program": "VASP 6.6.1", "in_general": "The crystal is relaxed with density functional theory in VASP, a plane-wave PAW code, using vdW-DF2, a nonlocal van der Waals functional, with spin. DFT starts from a learned potential's guess (PET-MAD or PET-OMat) where that lies near the starting structure, and from the starting structure too where the guess goes far. A few collinear magnetic orders are tried wherever a moment survives, and the relaxation keeps the starting symmetry unless such an order lowers it. All this is at 0 K, for perfectly ordered crystals, without zero-point energy, spin–orbit coupling or a Hubbard U. VASP gives the energies, forces and stresses, and our own optimiser moves the atoms and the cell, with the stress corrected for the finite cutoff."}, "values": {"volume_Å3_per_atom": 13.44, "density_g_per_cm3": 4.83, "formation_energy_eV_per_atom": 0.163, "band_gap_eV": 1.06, "least_direct_gap_eV": 1.06, "magnetic_order": "none"}, "structure": {"cell": {"a": 8.272, "c": 3.176}, "sites": [["Ge", "6h", 0.1718, 0.4057, 0.25], ["N", "2c", "1/3", "2/3", 0.25], ["N", "6h", 0.3309, 0.3022, 0.25]], "relaxed_in": "vdW-DF2", "starting_structure": "a calculated one from the Materials Project", "before_relaxation": {"space_group": "P6_3/m", "cell": {"a": 8.051, "c": 3.084}, "sites": [["Ge", "6h", 0.1709, 0.4063, 0.25], ["N", "2c", "1/3", "2/3", 0.25], ["N", "6h", 0.3304, 0.3031, 0.25]]}}, "notes_on_the_results": {"notes": ["Relaxed Ge₃N₄: space group P6_3/m, 14 atoms in the primitive cell, 13.44 Å³ per atom, 4.83 g/cm³", "Neighbours: Ge has 4 N at 1.89 Å [GeN₄ tetrahedron, angles 105 to 114°]. N1 has 3 Ge at 1.89 Å. N2 has 3 Ge at 1.89 Å. The shortest Ge–Ge distance is 3.18 Å.", "Formation energy: 0.163 eV per atom, from Ge (space group Fd-3m) and N₂ molecules.", "Magnetism: no moments survive from a start with parallel spins.", "Band gap (vdW-DF2): 1.06 eV, direct, at Γ."]}, "run_times": {"this_calculation": ["VASP, vdW-DF2 single point, 2 runs (14 atoms): 60 s (54 k-points, spin-polarised, light settings) and 2.0 min (160 k-points) on 16 vCPUs (AMD EPYC).", "The learned potential PET-OMat, finite-difference Hessian to precondition DFT's relaxation (14 atoms): 11 s on 4 vCPUs (AMD EPYC).", "VASP, vdW-DF2 relaxation (14 atoms, 54 k-points, 3 steps): 2.4 min on 16 vCPUs (AMD EPYC).", "VASP, vdW-DF2 single point with band energies (14 atoms, 63 k-points, bands at 70 k-points): 2.7 min on 16 vCPUs (AMD EPYC).", "Together these used 2.2 vCPU-hours."]}}